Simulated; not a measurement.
{"formula": "SrP3", "space_group": "C2/m", "property": "shifts of the vibrations at Γ with pressure", "method": {"name": "harmonic modes at Γ, from force constants by perturbation theory in r²SCAN, in cells with 2% less and more volume, with the shape and atoms relaxed", "program": "The DFT code, with our own scripts for the modes and their slopes", "known_error": "In our only test on a metal, Sb, the slope was nearly twice the measured one, while in 14 insulators without moments, half of 62 measured slopes, all under 10 cm⁻¹ per GPa, were met within 0.4."}, "notes": ["A Grüneisen parameter is −d ln ν/d ln V, and a slope is that times the frequency over the bulk modulus, both at zero pressure and 0 K.", "In our tests, two codes' Grüneisen parameters differed by up to 0.15 for lines above 170 cm⁻¹, and mostly by up to 0.4 for those from 90 to 150, and none under 90 was compared. For a line near 90 cm⁻¹ that pressure softens fast, they were −5.9 and −4.4.", "In our tests on 20 non-magnetic metals in r²SCAN, 1.5 times the k-points along each axis changed the highest line's Grüneisen parameter by 3% or less in 18, and by 10 and 14% in the other two.", "The cell's angles change too, so the axes' changes needn't add up to the volume's.", "The k-points can move a metal's low modes far: in our tests a denser mesh raised one by half in one metal, and made a large imaginary one real in another.", "The remaining notes are on the crystal's structure and ground state.", "The measured crystal that matches it was made under high pressure, and may be only metastable at normal pressure."], "caution": "Some of these results are doubtful; see the notes after them.", "values": {"highest_mode_slope_cm-1_per_GPa": 4.2, "highest_mode_gruneisen_parameter": 0.47, "least_gruneisen_parameter_of_modes_from_50_cm-1": 0.37, "modes": [{"frequency_cm-1": 66, "symmetry": "Au", "allowed_in": "infrared", "gruneisen_parameter": 0.4, "slope_cm-1_per_GPa": 0.5, "kinetic_energy_and_motion": "P 71%, Sr 29%"}, {"frequency_cm-1": 81, "symmetry": "Bg", "allowed_in": "Raman", "gruneisen_parameter": 1.4, "slope_cm-1_per_GPa": 2.2, "kinetic_energy_and_motion": "Sr 78%, P 22%"}, {"frequency_cm-1": 103, "symmetry": "Ag", "allowed_in": "Raman", "gruneisen_parameter": 2.4, "slope_cm-1_per_GPa": 5.0, "kinetic_energy_and_motion": "Sr 98%"}, {"frequency_cm-1": 119, "symmetry": "Bu", "allowed_in": "infrared", "gruneisen_parameter": 2.6, "slope_cm-1_per_GPa": 6.2, "kinetic_energy_and_motion": "P 51%, Sr 49%"}, {"frequency_cm-1": 124, "symmetry": "Ag", "allowed_in": "Raman", "gruneisen_parameter": 1.4, "slope_cm-1_per_GPa": 3.5, "kinetic_energy_and_motion": "Sr 93%"}, {"frequency_cm-1": 148, "symmetry": "Bu", "allowed_in": "infrared", "gruneisen_parameter": 1.4, "slope_cm-1_per_GPa": 4.0, "kinetic_energy_and_motion": "P 60%, Sr 40%"}, {"frequency_cm-1": 163, "symmetry": "Au", "allowed_in": "infrared", "gruneisen_parameter": 1.4, "slope_cm-1_per_GPa": 4.7, "kinetic_energy_and_motion": "P 93%"}, {"frequency_cm-1": 194, "symmetry": "Bg", "allowed_in": "Raman", "gruneisen_parameter": 0.43, "slope_cm-1_per_GPa": 1.7, "kinetic_energy_and_motion": "P 89%"}, {"frequency_cm-1": 207, "symmetry": "Bu", "allowed_in": "infrared", "gruneisen_parameter": 0.6, "slope_cm-1_per_GPa": 2.5, "kinetic_energy_and_motion": "P 96%"}, {"frequency_cm-1": 214, "symmetry": "Au", "allowed_in": "infrared", "gruneisen_parameter": 1.42, "slope_cm-1_per_GPa": 6.1, "kinetic_energy_and_motion": "P 84%, Sr 16%"}, {"frequency_cm-1": 234, "symmetry": "Bg", "allowed_in": "Raman", "gruneisen_parameter": 0.47, "slope_cm-1_per_GPa": 2.2, "kinetic_energy_and_motion": "P 90%"}, {"frequency_cm-1": 252, "symmetry": "Ag", "allowed_in": "Raman", "gruneisen_parameter": 0.73, "slope_cm-1_per_GPa": 3.7, "kinetic_energy_and_motion": "P 93%"}, {"frequency_cm-1": 253, "symmetry": "Bu", "allowed_in": "infrared", "gruneisen_parameter": 0.9, "slope_cm-1_per_GPa": 4.5, "kinetic_energy_and_motion": "P 91%"}, {"frequency_cm-1": 304, "symmetry": "Ag", "allowed_in": "Raman", "gruneisen_parameter": 0.37, "slope_cm-1_per_GPa": 2.3, "kinetic_energy_and_motion": "P 99%"}, {"frequency_cm-1": 348, "symmetry": "Ag", "allowed_in": "Raman", "gruneisen_parameter": 0.69, "slope_cm-1_per_GPa": 4.8, "kinetic_energy_and_motion": "P 99%; stretches P–P"}, {"frequency_cm-1": 394, "symmetry": "Bu", "allowed_in": "infrared", "gruneisen_parameter": 0.55, "slope_cm-1_per_GPa": 4.4, "kinetic_energy_and_motion": "P 100%; stretches P–P"}, {"frequency_cm-1": 422, "symmetry": "Bg", "allowed_in": "Raman", "gruneisen_parameter": 0.57, "slope_cm-1_per_GPa": 4.8, "kinetic_energy_and_motion": "P 99%; stretches P–P"}, {"frequency_cm-1": 428, "symmetry": "Ag", "allowed_in": "Raman", "gruneisen_parameter": 0.49, "slope_cm-1_per_GPa": 4.2, "kinetic_energy_and_motion": "P 100%; stretches P–P"}, {"frequency_cm-1": 429, "symmetry": "Au", "allowed_in": "infrared", "gruneisen_parameter": 0.54, "slope_cm-1_per_GPa": 4.6, "kinetic_energy_and_motion": "P 100%; stretches P–P"}, {"frequency_cm-1": 442, "symmetry": "Ag", "allowed_in": "Raman", "gruneisen_parameter": 0.64, "slope_cm-1_per_GPa": 5.6, "kinetic_energy_and_motion": "P 100%; stretches P–P"}, {"frequency_cm-1": 442, "symmetry": "Bg", "allowed_in": "Raman", "gruneisen_parameter": 0.47, "slope_cm-1_per_GPa": 4.2, "kinetic_energy_and_motion": "P 100%; stretches P–P"}], "bulk_modulus_GPa": 50, "percent_change_of_axes_for_1_percent_of_volume": {"a": 0.18, "b": 0.32, "c": 0.5}}, "structure": {"cell": {"a": 9.199, "b": 7.343, "c": 5.747, "beta": 113.31}, "sites": [["Sr", "4i", 0.1624, 0, 0.3546], ["P", "4i", 0.4874, 0, 0.1884], ["P", "8j", 0.1406, 0.2463, 0.8215]], "relaxed_in": "r²SCAN", "starting_structure": "a measured one from the Crystallography Open Database"}, "ground_state": {"method": "r²SCAN", "program": "dft", "energy_above_hull_meV_per_atom": 0, "magnetic_order": "none"}, "notes_on_the_results": {"notes": ["If it's really a metal, free electrons largely hide the infrared lines.", "A separate calculation of its harmonic spectrum, by frozen waves, found no imaginary mode at its own wavevectors.", "The remaining notes are on the crystal's structure and ground state.", "The ground state's bands, in r²SCAN, touch or overlap only slightly, and that functional can close a real gap."]}, "run_times": {"this_property": ["r²SCAN relaxation in a fixed cell, 7 runs (8 atoms, 245 k-points): from 8 s (3 steps) to 13 s (5 steps) on 16 vCPUs, summing to 73 s.", "r²SCAN DFPT Γ-point phonons with their ground state, 3 runs (8 atoms, 540 k-points): 5.9 to 8.2 min each on 16 vCPUs (AMD EPYC), summing to 21 min.", "Together these used 6.0 vCPU-hours."]}}